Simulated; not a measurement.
{"formula": "Rb3K2InBr6", "space_group": "C2/m", "property": "spin–orbit splittings at the band edges", "method": {"name": "r²SCAN with spin–orbit coupling", "program": "dft", "known_error": "In our tests on 11 semiconductors with no atom heavier than tellurium, r²SCAN's split-off energies were typically 5% under the measured ones (in Carrier and Wei, arXiv:cond-mat/0403409), while its gaps are usually too narrow, and its spin splittings have had only one test against measurement (Sakano et al., arXiv:1205.3005)."}, "notes": ["The bands, and so the gap, were made self-consistent with spin–orbit coupling, with no atom moved.", "The crystal has an inversion, which with time reversal keeps every level twofold, so no band's spins are split.", "Coordinates of k are in the reciprocal axes of the conventional cell.", "The remaining notes are on the crystal's structure and ground state.", "The gap of a halide in r²SCAN+rVV10 is typically 25 to 35% too narrow, by our tests."], "values": {"r²SCAN_gap_without_the_coupling_eV": 3.51, "r²SCAN_gap_with_the_coupling_eV": 3.48, "valence_top_at": "zone-boundary point k = (0.5, 0.5, −0.5)", "conduction_bottom_at": "zone-boundary point k = (1, 0, −0.5)", "valence_spin_splitting_meV": 0, "valence_spin_splitting_coefficient_α_eV_Å": 0, "conduction_spin_splitting_meV": 0, "conduction_spin_splitting_coefficient_α_eV_Å": 0}, "structure": {"cell": {"a": 20.612, "b": 4.734, "c": 9.479, "beta": 102.95}, "sites": [["Rb", "2a", 0, 0, 0], ["Rb", "4i", 0.335, 0, 0.6649], ["K", "4i", 0.3327, 0, 0.1651], ["In", "2c", 0, 0, 0.5], ["Br", "4i", 0.1652, 0, 0.5933], ["Br", "4i", 0.1692, 0, 0.0779], ["Br", "4i", 0.4959, 0, 0.2538]], "relaxed_in": "r²SCAN+rVV10", "starting_structure": "a calculated one from the Alexandria database"}, "ground_state": {"method": "r²SCAN+rVV10", "program": "dft", "energy_above_hull_meV_per_atom": 22, "magnetic_order": "none"}, "notes_on_the_results": {"notes": ["Without the coupling, neither edge is a threefold level that lies clear of the other bands, so no split-off energy is given."]}, "run_times": {"this_property": ["r²SCAN single point, 2 runs (12 atoms): 17 s (25 k-points) and 30 s (96 k-points) on 4 vCPUs (Intel Xeon).", "r²SCAN single point with band energies, 2 runs (12 atoms, 25 k-points): 5 s (bands at 51 k-points) and 10 s (bands at 75 k-points) on 16 vCPUs.", "r²SCAN single point with band energies (12 atoms, 25 k-points, bands at 15 k-points): 24 s on 4 vCPUs (Intel Xeon).", "r²SCAN+SOC single point with band energies (12 atoms, 25 k-points, with a search for the band edges over many further k-points): 18 s on 16 vCPUs (Intel Xeon).", "Together these used 14 vCPU-minutes."]}}